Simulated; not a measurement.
{"formula": "Rb3Np2ZrS6", "space_group": "C2/m", "property": "plasma frequency and Fermi velocity", "method": {"name": "r²SCAN+rVV10", "program": "The DFT code and BoltzTraP2 26.3.1", "known_error": "In our tests on 28 metals, its plasma frequencies missed the measured ones by 13% in the median and were mostly too high, most of all in the magnets Fe and FeSn, at 1.7 and 2.6 times the measured."}, "notes": ["BoltzTraP2 interpolated the bands from 280 irreducible k-points. The sums over the Fermi surface are at 300 K, without spin–orbit coupling. The plasma frequency is Drude's, unscreened. All electrons are taken to have one mean free path λ, which isn't calculated. Correlations that make electrons heavier are left out.", "In reality an actinide's 5f bands are much changed by spin–orbit coupling and by correlation, which are left out, so these figures are only a rough guide wherever those bands reach the Fermi level.", "These are the figures of the magnetic order that is given, and can change much with that order.", "The remaining notes are on the crystal's structure and ground state.", "A partly filled 5f shell has several states in r²SCAN, and a calculation can end in one that is up to 0.1 eV per atom above the lowest, with another gap and another ranking of the magnetic orders. In our tests, r²SCAN's volumes for metals with moments on uranium, plutonium or americium ran from 6% too small to 15% too large.", "The ground state's moments on neptunium are the spins alone, without the orbital moments that spin–orbit coupling brings. The real moments on neptunium, and their order, may be quite different, and in many such metals they vanish.", "DFT can miss strong correlation in the 5f bands of neptunium, so the real states at the Fermi level may be quite different.", "r²SCAN+rVV10 can give a metal moments that are too large, or that the real one lacks, and can choose the wrong order."], "caution": "Some of these results are doubtful; see the notes after them.", "structure": {"cell": {"a": 7.003, "b": 12.046, "c": 7.971, "beta": 106.67}, "sites": [["Rb", "2a", 0, 0, 0], ["Rb", "4g", 0, 0.3305, 0], ["Np", "4h", 0, 0.1694, 0.5], ["Zr", "2d", 0, 0.5, 0.5], ["S", "4i", 0.2522, 0, 0.6943], ["S", "8j", 0.2251, 0.3421, 0.696]], "relaxed_in": "r²SCAN+rVV10", "starting_structure": "a calculated one from the Alexandria database"}, "values": {"plasma_frequency_eV": 1.19, "rms_fermi_velocity_1e5_m_per_s": 2.08, "resistivity_times_mean_free_path_1e-16_ohm_m2": 81.1, "lowest_plasma_frequency_eV": 0.19, "highest_plasma_frequency_eV": 1.7, "resistivity_times_mean_free_path_along_best_axis_1e-16_ohm_m2": 43.3, "resistivity_times_mean_free_path_along_worst_axis_1e-16_ohm_m2": null}, "ground_state": {"method": "r²SCAN+rVV10", "program": "dft", "energy_above_hull_meV_per_atom": 31, "magnetic_order": "antiferromagnetic", "kind_of_order_is_decided_in_this_method": false}, "notes_on_the_results": {"notes": ["The plasma frequency is 1.70 eV along a, 1.14 along b and 0.19 normal to the ab plane, with a root mean square of 1.19. On their own k-mesh, these sums have 0.34 states per eV and atom at the Fermi level.", "The resistivity times λ is 43.3 × 10⁻¹⁶ Ω m² along a, 73.5 along b and 3300 normal to the ab plane, with a harmonic mean of 81.1. A product of over 999 isn't given as a value, since it is only rough, and the k-mesh's noise can make it far too low.", "A plasma frequency under 0.2 eV may be mostly the k-mesh's noise.", "The remaining notes are on the crystal's structure and ground state.", "The magnetic order is undecided, since the lowest states are too close to rank with confidence."]}, "run_times": {"this_property": ["r²SCAN+rVV10 single point with band energies, 5 runs (24 atoms, 144 k-points, spin-polarised): from 86 s (bands at 44 k-points) to 17 min (bands at 280 k-points) on 16 vCPUs, summing to 43 min.", "BoltzTraP2, band interpolation and Boltzmann transport, 3 runs (24 atoms): from 2 s (12 bands, 280 irreducible k-points) to 3 s (12 bands, 109 irreducible k-points) on 4 vCPUs (AMD EPYC), summing to 8 s.", "Together these used 11 vCPU-hours."]}}